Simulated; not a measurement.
{"formula": "AgInP2Se6", "space_group": "P-31c", "property": "infrared spectrum", "method": {"name": "r²SCAN+rVV10, from the harmonic vibrations at Γ and the Born charges, with the response to a field in r²SCAN", "program": "dft", "known_error": "In our tests of r²SCAN on 200 measured infrared and Raman lines of 41 crystals, half of the frequencies were within 1.6% and nine in ten within 7%, soft ones worst, but no intensity was compared with a measurement."}, "notes": ["By symmetry, the optical modes are 4A1g + 10Eg, seen in Raman spectra alone; 5A2u + 9Eu, seen in infrared spectra alone; and 4A1u + 6A2g, seen in neither.", "Only a few kinds of bond are examined in naming a mode's motion, so it may also stretch others.", "The lines are at their harmonic, transverse frequencies. Stability away from Γ wasn't calculated. Intensities are areas, averaged over directions and for a mole of the formula as it's written. A relative one has the largest as 100, and is null where symmetry forbids the line. Brackets give the direction of the field that is absorbed. Only the main shares of the kinetic energy are given.", "The remaining notes are on the crystal's structure and ground state.", "r²SCAN+rVV10 puts Cu's and Ag's filled d levels too high, so such a compound's gap is typically 0.6 to 1.1 eV too narrow, and can close."], "values": {"infrared_active_lines": 14, "strongest_line_cm-1": 427, "its_intensity_km_per_mol": 1156, "total_intensity_km_per_mol": 1970, "highest_polar_longitudinal_frequency_cm-1": 446, "lines": [{"frequency_cm-1": 23, "symmetry": "A2u (∥ c)", "relative_intensity": 0, "raman_active": false, "kinetic_energy": "Ag 49%, Se 33%, In 17%"}, {"frequency_cm-1": 24, "symmetry": "Eg", "relative_intensity": null, "raman_active": true, "kinetic_energy": "Se 55%, Ag 21%, In 17%", "motion": "shifts P₂Se₆ groups"}, {"frequency_cm-1": 25, "symmetry": "A2g", "relative_intensity": null, "raman_active": false, "kinetic_energy": "Ag 66%, Se 28%"}, {"frequency_cm-1": 40, "symmetry": "A2g", "relative_intensity": null, "raman_active": false, "kinetic_energy": "Se 61%, In 30%", "motion": "shifts P₂Se₆ groups"}, {"frequency_cm-1": 47, "symmetry": "Eu (⊥ c)", "relative_intensity": 0, "raman_active": false, "kinetic_energy": "Ag 51%, Se 39%"}, {"frequency_cm-1": 49, "symmetry": "Eg", "relative_intensity": null, "raman_active": true, "kinetic_energy": "Ag 58%, Se 30%"}, {"frequency_cm-1": 64, "symmetry": "Eu (⊥ c)", "relative_intensity": 7, "raman_active": false, "kinetic_energy": "Se 67%, Ag 27%", "motion": "stretches Ag–Se"}, {"frequency_cm-1": 67, "symmetry": "Eg", "relative_intensity": null, "raman_active": true, "kinetic_energy": "Se 82%", "motion": "turns P₂Se₆ groups"}, {"frequency_cm-1": 86, "symmetry": "A2u (∥ c)", "relative_intensity": 1, "raman_active": false, "kinetic_energy": "Se 45%, Ag 33%", "motion": "stretches Ag–Se"}, {"frequency_cm-1": 94, "symmetry": "A2g", "relative_intensity": null, "raman_active": false, "kinetic_energy": "Se 54%, Ag 28%", "motion": "stretches Ag–Se"}, {"frequency_cm-1": 99, "symmetry": "Eu (⊥ c)", "relative_intensity": 24, "raman_active": false, "kinetic_energy": "Se 53%, In 45%"}, {"frequency_cm-1": 101, "symmetry": "Eg", "relative_intensity": null, "raman_active": true, "kinetic_energy": "Se 56%, In 40%"}, {"frequency_cm-1": 106, "symmetry": "A1u", "relative_intensity": null, "raman_active": false, "kinetic_energy": "Se 100%", "motion": "bends P₂Se₆ groups"}, {"frequency_cm-1": 108, "symmetry": "A1g", "relative_intensity": null, "raman_active": true, "kinetic_energy": "Se 100%", "motion": "bends P₂Se₆ groups"}, {"frequency_cm-1": 110, "symmetry": "Eu (⊥ c)", "relative_intensity": 1, "raman_active": false, "kinetic_energy": "Se 90%", "motion": "bends P₂Se₆ groups"}, {"frequency_cm-1": 114, "symmetry": "Eg", "relative_intensity": null, "raman_active": true, "kinetic_energy": "Se 83%", "motion": "bends P₂Se₆ groups"}, {"frequency_cm-1": 125, "symmetry": "A2g", "relative_intensity": null, "raman_active": false, "kinetic_energy": "Se 50%, In 26%, P 21%"}, {"frequency_cm-1": 127, "symmetry": "A2u (∥ c)", "relative_intensity": 0, "raman_active": false, "kinetic_energy": "Se 50%, In 29%, P 18%"}, {"frequency_cm-1": 129, "symmetry": "Eg", "relative_intensity": null, "raman_active": true, "kinetic_energy": "Se 88%", "motion": "bends P₂Se₆ groups"}, {"frequency_cm-1": 131, "symmetry": "Eu (⊥ c)", "relative_intensity": 1, "raman_active": false, "kinetic_energy": "Se 84%", "motion": "bends P₂Se₆ groups"}, {"frequency_cm-1": 148, "symmetry": "A1u", "relative_intensity": null, "raman_active": false, "kinetic_energy": "Se 98%", "motion": "bends P₂Se₆ groups"}, {"frequency_cm-1": 151, "symmetry": "A1g", "relative_intensity": null, "raman_active": true, "kinetic_energy": "Se 99%", "motion": "bends P₂Se₆ groups"}, {"frequency_cm-1": 156, "symmetry": "Eu (⊥ c)", "relative_intensity": 9, "raman_active": false, "kinetic_energy": "Se 87%", "motion": "bends P₂Se₆ groups"}, {"frequency_cm-1": 158, "symmetry": "Eg", "relative_intensity": null, "raman_active": true, "kinetic_energy": "Se 90%", "motion": "bends P₂Se₆ groups"}, {"frequency_cm-1": 166, "symmetry": "Eu (⊥ c)", "relative_intensity": 13, "raman_active": false, "kinetic_energy": "Se 84%", "motion": "bends P₂Se₆ groups"}, {"frequency_cm-1": 169, "symmetry": "Eg", "relative_intensity": null, "raman_active": true, "kinetic_energy": "Se 82%", "motion": "bends P₂Se₆ groups"}, {"frequency_cm-1": 200, "symmetry": "A2u (∥ c)", "relative_intensity": 4, "raman_active": false, "kinetic_energy": "Se 70%, In 26%", "motion": "stretches In–Se"}, {"frequency_cm-1": 204, "symmetry": "A2g", "relative_intensity": null, "raman_active": false, "kinetic_energy": "Se 69%, In 29%", "motion": "stretches In–Se"}, {"frequency_cm-1": 216, "symmetry": "A1g", "relative_intensity": null, "raman_active": true, "kinetic_energy": "Se 96%", "motion": "stretches P–P"}, {"frequency_cm-1": 217, "symmetry": "A1u", "relative_intensity": null, "raman_active": false, "kinetic_energy": "Se 96%", "motion": "stretches P–P"}, {"frequency_cm-1": 310, "symmetry": "A2g", "relative_intensity": null, "raman_active": false, "kinetic_energy": "P 59%, Se 38%", "motion": "stretches P–Se symmetrically"}, {"frequency_cm-1": 310, "symmetry": "A2u (∥ c)", "relative_intensity": 2, "raman_active": false, "kinetic_energy": "P 59%, Se 39%", "motion": "stretches P–Se symmetrically"}, {"frequency_cm-1": 426, "symmetry": "Eg", "relative_intensity": null, "raman_active": true, "kinetic_energy": "P 81%, Se 19%", "motion": "stretches P–Se antisymmetrically"}, {"frequency_cm-1": 427, "symmetry": "Eu (⊥ c)", "relative_intensity": 100, "raman_active": false, "kinetic_energy": "P 81%, Se 19%", "motion": "stretches P–Se antisymmetrically"}, {"frequency_cm-1": 439, "symmetry": "Eg", "relative_intensity": null, "raman_active": true, "kinetic_energy": "P 85%", "motion": "stretches P–Se antisymmetrically"}, {"frequency_cm-1": 441, "symmetry": "Eu (⊥ c)", "relative_intensity": 6, "raman_active": false, "kinetic_energy": "P 85%", "motion": "stretches P–Se antisymmetrically"}, {"frequency_cm-1": 455, "symmetry": "A1g", "relative_intensity": null, "raman_active": true, "kinetic_energy": "P 95%", "motion": "stretches P–Se symmetrically"}, {"frequency_cm-1": 457, "symmetry": "A1u", "relative_intensity": null, "raman_active": false, "kinetic_energy": "P 94%", "motion": "stretches P–Se symmetrically"}]}, "structure": {"cell": {"a": 6.492, "c": 13.416}, "sites": [["Ag", "2c", "1/3", "2/3", 0.25], ["In", "2a", 0, 0, 0.25], ["P", "4f", "1/3", "2/3", 0.6656], ["Se", "12i", 0.0159, 0.3373, 0.6183]], "relaxed_in": "r²SCAN+rVV10", "starting_structure": "a measured one from the Crystallography Open Database"}, "ground_state": {"method": "r²SCAN+rVV10", "program": "dft", "energy_above_hull_meV_per_atom": 0, "magnetic_order": "none"}, "notes_on_the_results": {"notes": ["The Born charges, as means over directions and each element's atoms, are 1.39 for Ag, 3.58 for In, 1.92 for P and −1.47 for Se. A line's dipole needn't follow from the mean Born charges, since their principal values run from 0.86 to 1.66 for Ag, from 2.24 to 4.25 for In, from 0.36 to 2.70 for P and from −2.41 to −0.62 for Se."]}, "run_times": {"this_property": ["r²SCAN+rVV10 finite-difference Γ-point phonons with their ground state (20 atoms, 75 k-points): 11 s on one H100 GPU.", "r²SCAN DFPT permittivity and Born charges with their ground state (20 atoms, 75 k-points, further k-points of its own for the field's response): 7.2 min on 4 vCPUs (Intel Xeon 6975P-C).", "Together these used 29 vCPU-minutes and 11 s of an H100."]}}